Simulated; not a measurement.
{"formula": "Nb", "space_group": "Im-3m", "property": "dilute substitutional solute", "of": {"solute": "Au"}, "method": {"name": "r²SCAN supercell, relaxed in a fixed cell and corrected for its strain", "program": "dft", "known_error": "In pure non-magnetic metals, plain r²SCAN missed 22 measured heats of solution by 0.13 eV on average and up to 0.5, 32 changes of volume by 0.6 Å³ and up to 3.8, with transition metals' the worst, and 18 bindings with a vacancy by 0.07 eV and up to 0.2, and all three heats at saturation were 0.3 to 0.7 eV too high."}, "notes": ["One atom of Au took the place of one of Nb in a supercell of 54 atoms that repeats every 9.9 Å, and the atoms were relaxed in the fixed cell.", "No site between the atoms was calculated. Each relaxation kept its starting symmetry, so a lower form with less would have been missed. Zero-point motion and the entropy of vibrations are left out."], "structure": {"cell": {"a": 3.302}, "sites": [["Nb", "2a", 0, 0, 0]], "relaxed_in": "r²SCAN", "starting_structure": "a measured one from the Crystallography Open Database"}, "values": {"replaces": "Nb", "heat_of_solution_from_its_element_eV": -0.8, "heat_of_solution_at_saturation_eV": -0.17, "change_of_volume_Å3_per_solute_atom": -2.3, "strongest_binding_with_a_neighbouring_vacancy_eV": 0.34}, "ground_state": {"method": "r²SCAN", "program": "dft", "energy_above_hull_meV_per_atom": 0, "magnetic_order": "none"}, "notes_on_the_results": {"notes": ["Its heat of solution is −0.80 eV, counted from fcc Au (space group Fm-3m), so dissolving it gives off heat. At saturation the heat is −0.17 eV, with a chemical potential, counted from the element at 0 K, of −0.63 eV for Au, in equilibrium with solid Nb₇Au (structure by analogy). With little or no cost even then, it may dissolve far beyond the dilute limit, or form a compound that isn't listed.", "Relaxing moves the nearest atoms: 14 Nb by 0.01 Å outwards on average. By the cell's stress and the host's bulk modulus, each atom of Au would shrink the crystal by 2.3 Å³, or 13% of a mean atom's volume. No moment was put on the solute.", "Its binding energy with a vacancy of Nb at 3.30 Å is 0.34 eV, so they attract. There the Au moves 0.02 Å away from the empty site. With other neighbours it is 0.18 eV for Nb at 2.86 Å. Each is counted from the solute and the vacancy in cells of their own, with every cell corrected for its strain."]}, "run_times": {"this_property": ["Choice of a supercell: 4 s on 16 vCPUs (AMD EPYC).", "r²SCAN single point, 3 runs (1 atom, 6,912 k-points): 3 to 5 s each on 4 vCPUs (AMD EPYC), summing to 12 s.", "r²SCAN single point, 8 runs: from 23 s (54 atoms, 3×3×3 k-mesh, spin-polarised) to 89 s (53 atoms, 128 k-points) on 16 vCPUs (AMD EPYC), summing to 7.2 min.", "r²SCAN relaxation in a fixed cell, 8 runs (3×3×3 k-mesh): from 17 s (54 atoms, 4 steps) to 64 s (53 atoms, 7 steps) on 16 vCPUs (AMD EPYC), summing to 4.3 min.", "Together these used 3.1 vCPU-hours.", "Its runs, timed or not, include those on the perfect crystal, but not any shared ones behind its elements' energies and its competing phases."]}}